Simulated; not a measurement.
{"formula": "CsPb2Br5", "space_group": "I4/mcm", "property": "relaxed structure and ground state", "method": {"name": "r²SCAN+D3", "program": "dft", "in_general": "The crystal is relaxed with density functional theory in a plane-wave PAW code, using r²SCAN+D3, with spin. That is r²SCAN, a meta-GGA functional, with the D3(BJ) correction for dispersion forces. DFT starts from a learned potential's guess (PET-MAD or PET-OMat) where that lies near the starting structure, and from the starting structure too where the guess goes far. A few collinear magnetic orders are tried wherever a moment survives, and the relaxation keeps the starting symmetry unless such an order lowers it. All this is at 0 K, for perfectly ordered crystals, without zero-point energy, spin–orbit coupling or a Hubbard U. D3 adds an attraction between pairs of atoms, whose strength goes by their elements and their numbers of neighbours. It is used with Becke–Johnson damping and without its three-body term. D4 has one, but its pair terms differ too, since they depend on charges and have other fitted numbers. In the binding between layers, chains or molecules, that difference outweighed the triples in about half of 38 crystals that we compared. For some elements the pairs' strength can change abruptly with the number of neighbours, which put steps of up to 75 meV per atom in the energies of their measured crystals as we scaled the cells. Such steps turned up with Cr, Mn, Fe, Co, Ni, Ge, Mo, Tc, Ru, Pd, In, Sn, W, Re, Tl and Pb, though seldom with some of them.", "caveats": ["Spin–orbit coupling, which is left out, may narrow this gap. In our tests on 186 insulators with lead, pooled over methods from PBE and r²SCAN to hybrids and G₀W₀, it took 0.3 eV off the gap in the median, and up to 1.4."]}, "notes": ["The dispersion term of r²SCAN+D3 can change abruptly with an atom's number of neighbours. As we scaled measured crystals' cells, this put steps of up to 6 meV per atom in the energies of some with Pb. We didn't check this crystal or its elements' references for such a step. One could make its cell and energy wrong."], "values": {"volume_Å3_per_atom": 33.97, "density_g_per_cm3": 5.79, "formation_energy_eV_per_atom": -1.349, "band_gap_eV": 3.44, "least_direct_gap_eV": 3.67, "magnetic_order": "none"}, "structure": {"cell": {"a": 8.473, "c": 15.141}, "sites": [["Cs", "4a", 0, 0, 0.25], ["Pb", "8h", 0.1663, 0.6663, 0], ["Br", "4c", 0, 0, 0], ["Br", "16l", 0.1531, 0.6531, 0.3703]], "relaxed_in": "r²SCAN+D3", "starting_structure": "a calculated one from the Materials Project", "before_relaxation": {"space_group": "I4/mcm", "cell": {"a": 8.537, "c": 15.586}, "sites": [["Cs", "4a", 0, 0, 0.25], ["Pb", "8h", 0.1674, 0.6674, 0], ["Br", "4c", 0, 0, 0], ["Br", "16l", 0.1538, 0.6538, 0.3736]]}}, "notes_on_the_results": {"notes": ["Relaxed CsPb₂Br₅: space group I4/mcm, 16 atoms in the primitive cell, 33.97 Å³ per atom, 5.79 g/cm³", "Neighbours: Cs has 10 Br (8 at 3.69 and 2 at 3.79 Å). Pb has 8 Br (2 at 2.92, 2 at 3.16 and 4 at 3.35 Å). Br1 has 4 Pb at 3.16 Å and 2 Cs at 3.79 Å. Br2 has 3 Pb (1 at 2.92 and 2 at 3.35 Å) and 2 Cs at 3.69 Å. The shortest Pb–Pb distance is 3.99 Å.", "Formation energy: −1.349 eV per atom, from bcc Cs (space group Im-3m), fcc Pb (space group Fm-3m) and solid Br₂ (space group Cmce).", "Magnetism: no moments survive from a start with parallel spins.", "Band gap (r²SCAN+D3): 3.44 eV, indirect, from a point near k = (0.5, 0, 0.03) to the zone-boundary point k = (0, 0, 1). The least direct gap is 3.67 eV, at a point near k = (0.07, 0.07, 1). Spin–orbit coupling, which is left out, may narrow this gap. In our tests on 186 insulators with lead, pooled over methods from PBE and r²SCAN to hybrids and G₀W₀, it took 0.3 eV off the gap in the median, and up to 1.4. Here k is in the reciprocal axes of the conventional cell."]}, "run_times": {"this_calculation": ["The learned potential PET-MAD, first guess at the structure, which DFT may not use (16 atoms): 8 s on 4 vCPUs (AMD EPYC).", "r²SCAN+D3 single point, 2 runs (16 atoms): 9 s (75 k-points) and 10 s (16 k-points, spin-polarised) on 4 vCPUs (AMD EPYC).", "r²SCAN+D3 relaxation (16 atoms, 16 k-points, 6 steps): 15 s on 4 vCPUs (AMD EPYC).", "r²SCAN+D3 single point with band energies, 3 runs (16 atoms, 16 k-points): from 5 s (bands at 30 k-points) to 13 s (bands at 31 k-points) on 16 vCPUs, summing to 30 s.", "r²SCAN+D3 single point with band energies (16 atoms, 16 k-points, bands at 20 k-points): 11 s on 4 vCPUs (AMD EPYC).", "s-dftd3, D3 dispersion energies at several volumes (16 atoms): 1 s on 4 vCPUs (AMD EPYC).", "Together these used 12 vCPU-minutes."]}}